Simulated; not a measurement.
{"property": "migration barrier of a dopant or an impurity", "host": "MoS2", "host_structure": "bulk 2H", "guest": "Cl", "defect": "interstitial Cl", "charge": -1, "unpaired_electrons": 0, "choice_of_charge": "A rough first look in r²SCAN tried the charges +1 and −1. This one was taken as the lowest of those over part of the gap. It needn't be the stable one at a given Fermi level.", "definition": "The highest point of the lowest path that was found on which the guest can travel without end in at least one direction, counted from the defect's lowest form (a form is a relaxed local minimum), at a fixed charge and spin. As for diffusion in equilibrium, the path needn't pass through that form, though a guest that starts there has to get out of it first. The guest may take a host atom's site while that atom stays beside it (within 3.3 Å for the lowest form, unless the path has a lower one, and about 4.7 Å on the way, or 0.3 Å more in the larger cell). It leaves out the energy to form the defect, and any trapping at others.", "method": "Plane-wave PAW DFT in our DFT code, on the host's measured lattice (Physical Review B 65, 092105, 2002), with the supercell fixed and all atoms free, but for one far atom in each layer, whose two coordinates along the layer were fixed to keep the layers in register. Forms were relaxed from many starts and joined by climbing-image elastic bands, in r²SCAN at 420 eV, in 72 sites with one mean-value k-point. The search then went on from its low forms and hops in 192 sites with one mean-value k-point. In all it took 75 relaxations and 41 bands in r²SCAN. r²SCAN's barrier is from single points on the deciding structures, at 520 eV with 2×2×2 k-points. HSE06's adds to each of those the change from r²SCAN to HSE06 in the 72-site cell, where both relaxed the forms and the bands. HSE06 had no search of its own. The barrier has no spin polarisation. Single points at 420 eV, with the searches' k-points, then tested the lowest form and the highest saddle against r²SCAN's triplet and, if that lay under 2.5 eV above, against a start with opposite spins. Warnings about magnetism can come from those. A charged cell has a uniform background, and no correction, which would nearly cancel in a barrier. There is no zero-point, thermal, spin–orbit or added dispersion term.", "known_errors": "Against measured barriers of interstitials, r²SCAN missed 13 in covalent semiconductors, mostly silicon, by 0.11 eV on average (at worst 0.75 too low); 5 of H, Li and He in TiO₂, SnO₂ and In₂O₃ by 0.42 eV on average (at worst 1.15 too low); and 10 loosely measured ones, most in nitrides, by 0.43 eV on average (at worst 1.15 too low). HSE06 did about as well. None was of a halogen or in HfO₂, ZrO₂ or Al₂O₃, and a measured barrier can include trapping or be along a harder direction. The search can miss a lower form or path. A second one, with other random starts and twice the effort, moved 3 of 97 barriers by over 0.1 eV. VASP, on the same structures, came within 0.02 eV of 18 r²SCAN barriers of closed-shell defects in hosts with a gap, on average, and 0.11 at worst.", "doubts": ["Some of these results are doubtful; see the notes after them."], "migration_barrier_eV": {"r2SCAN": 1.15, "HSE06": 1.27}, "r2SCAN_barrier_is_for_travel": "within the (0 0 1) plane", "directions": {"about": "These are r²SCAN's as relaxed, and those by extent count from form A. Directions and planes are in the conventional cell, and stand for their equivalents, which together may span more dimensions than one path does. All but the lowest had a lighter search, and so are upper bounds.", "r2SCAN_barriers_by_extent_of_travel_eV": {"within the (0 0 1) plane": 1.14}}, "path": {"about": "Structures and energies here are r²SCAN's as relaxed, before the final single points, and energies count from form A. A letter stands for all of a form's copies by symmetry, and a hop may be taken either way. Up to five of the lowest forms are listed, with those on the path. Other atoms than those named may lie well off their sites.", "forms": {"A": {"r2SCAN_energy_eV": 0.0, "is": "Cl between the sites. Nearest to the guest are 6 S at 2.60 to 2.61 Å."}, "B": {"r2SCAN_energy_eV": 2.37, "is": "Cl 0.4 Å from a site of S, with a displaced S atom 2.8 Å from it. Nearest to the guest are 2 Mo at 2.44 Å, 3 S at 2.80 to 2.93 Å and 1 Mo at 3.02 Å."}, "C": {"r2SCAN_energy_eV": 3.08, "is": "Cl between the sites, with a displaced S atom 2.1 Å from it. Nearest to the guest are 1 S at 2.06 Å and 1 Mo at 2.49 Å."}}, "hops": [{"hop": 1, "between": ["A", "A"], "largest_moves": "Cl by 3.2 Å", "r2SCAN_energies_along_it_eV": [0.0, 0.19, 0.75, 1.14, 0.96, 0.51, 0.06, 0.0], "is_the_highest": true}], "a_sequence_of_hops_that_repeats": [1], "at_the_highest_saddle": "Nearest to the guest are 2 S at 2.26 Å."}, "r2SCAN_as_relaxed_by_sites_in_the_supercell_eV": {"72": 1.28, "192": 1.14, "72, for the larger cell's form and saddle": 1.4}, "structures": {"about": "The cells are the host's measured ones. The atoms are those within 4.5 Å of the guest, in Å from it, as r²SCAN relaxed them. The saddle needn't lie beside the lowest form.", "space_group": "P6_3/mmc (194)", "conventional_cell_ang": [[3.169, 0.0, 0.0], [-1.585, 2.744, 0.0], [0.0, 0.0, 12.324]], "supercell_ang": [[12.676, 0.0, 0.0], [-6.338, 10.978, 0.0], [0.0, 0.0, 24.648]], "lowest_form": ["Cl 0.00 0.00 0.00", "S 0.00 -1.88 -1.80", "S 0.00 1.89 1.80", "S 1.63 -0.94 1.80", "S -1.63 0.95 -1.80", "S -1.64 -0.95 1.80", "S 1.64 0.95 -1.80", "Mo -1.59 -0.91 -3.30", "Mo 1.59 0.92 3.30", "Mo 1.59 -0.91 -3.30", "Mo -1.59 0.92 3.30", "Mo 0.00 -1.84 3.30", "Mo 0.00 1.84 -3.30", "S -3.14 -1.81 -1.69", "S 0.00 -3.63 1.69", "S 3.14 -1.81 -1.69", "S 3.14 1.81 1.69", "S -3.14 1.81 1.69", "S 0.00 3.63 -1.69"], "highest_saddle": ["Cl 0.00 0.00 0.00", "S 0.88 -0.51 2.01", "S -0.88 0.51 -2.01", "S 0.78 -2.24 -1.80", "S -0.78 2.24 1.80", "S -2.33 -0.45 1.80", "S 2.33 0.45 -1.80", "Mo 0.77 -0.44 -3.41", "Mo -0.77 0.44 3.41", "S -0.74 -3.18 1.76", "S 0.74 3.18 -1.76", "S -2.39 -2.23 -1.76", "S 2.39 2.23 1.76", "Mo -2.43 -0.44 -3.41", "Mo 2.43 0.44 3.41", "Mo 0.83 -2.33 3.41", "Mo -0.83 2.33 -3.41", "S 2.38 -3.20 1.75", "S -2.38 3.20 -1.75", "S 3.97 -0.46 1.75", "S -3.96 0.46 -1.75"]}, "notes_on_the_results": {"doubts": ["r²SCAN's barrier changed by -0.26 eV from the smaller supercell to the larger, so it may not be converged in the cell's size. The larger has twice as many layers but is only 15% wider, so the guest is hardly more dilute along them."]}, "warnings_in_any_run_including_those_set_aside": {"cutoff_below_recommended": "The cutoff of 420 eV is below the recommended 500 eV.", "neb_end_point": "The last end point has a residual force of 0.0773 eV/Å, so the barrier from this end point is underestimated.", "neb_electronic_states": "The barrier may be based on energies from two different electronic states.", "barrier_in_doubt": "The path is highest at an end point, so it has no barrier, to the accuracy of force_tolerance.", "changed_orbitals": "An atom's p, d or f electrons moved to other orbitals or atoms between two SCF runs.", "lost_moment": "An atom or the cell lost its initial magnetic moment.", "no_starting_moments": "The calculation may have missed a lower-energy magnetic state."}, "run_times": ["a first look at one charge, with several r²SCAN relaxations side by side, in our DFT code (73 atoms): 231 s on 16 vCPUs (AMD EPYC).", "a stretch of the search, which is many r²SCAN relaxations and elastic bands, in our DFT code, 4 runs (73 to 193 atoms): 4,673 to 7,223 s each on 16 vCPUs (AMD EPYC).", "r²SCAN single point, in our DFT code, 2 runs (73 atoms): 18 to 22 s each on 16 vCPUs (AMD EPYC).", "r²SCAN single point, at the higher cutoff and on the finer mesh, in our DFT code, 2 runs (193 atoms): 266 to 283 s each on 16 vCPUs (AMD EPYC).", "relaxations in r²SCAN and then in HSE06, in our DFT code (73 atoms): 57 s on 16 vCPUs (AMD EPYC).", "elastic bands in r²SCAN and then in HSE06, with their ends' relaxations, in our DFT code (73 atoms): 395 s on 16 vCPUs (AMD EPYC).", "HSE06 single point, in our DFT code (73 atoms): 74 s on 16 vCPUs (AMD EPYC).", "r²SCAN single points that test a closed shell against spin-polarised states, in our DFT code (193 atoms): 594 s on 16 vCPUs (AMD EPYC).", "r²SCAN and HSE06 single points that test a closed shell against spin-polarised states, in our DFT code, 2 runs (73 atoms): 446 to 510 s each on 16 vCPUs (AMD EPYC)."]}